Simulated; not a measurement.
{"formula": "Ta6InSb", "space_group": "Pm-3", "property": "relaxed structure and formation energy", "method": {"name": "r²SCAN", "program": "dft", "known_error": "On alloys and other crystals with few anions or none in our tests, it missed measured formation enthalpies by 0.05 eV per atom and volumes by 1.5% on average. Its competing phases and elements may have used any of our builds. Put on one zero, their energies agreed within 0.13 meV per atom in nine of ten, but about one magnetic run in fifty ended in another state."}, "notes": ["A learned potential took the relaxation's first steps, and DFT finished it. No distortion of lower symmetry was looked for, except any that an order of spins or orbitals brings, so the crystal may be unstable against one.", "The values with spin–orbit coupling rest on a further run, with no atom moved. All the others leave it out.", "The hull is built from a list of measured and predicted phases of these elements, in the same method. Most of those were relaxed by a learned potential and then loosely by DFT, which in a few left the potential's cell as it was.", "In our tests the cohesive energies of 22 transition metals missed by 0.4 eV per atom on average, and a compound carries its elements' errors in proportion.", "The states at the Fermi level are averaged over about 0.1 eV.", "The formation energy is relative to bcc Ta, tetragonal In and rhombohedral Sb.", "Our list of phases has no other structure of this formula, so none was compared."], "values": {"formation_energy_eV_per_atom": -0.05, "energy_above_hull_meV_per_atom": 66, "cohesive_energy_eV_per_atom": 6.64, "band_gap_eV": 0.0, "states_at_fermi_level_per_eV_per_atom": 1.24, "unenhanced_sommerfeld_coefficient_mJ_per_K2_per_mol_of_atoms": 2.92, "density_g_per_cm3": 14.85, "volume_Å3_per_atom": 18.48, "magnetic_order": "none", "formation_energy_with_spin_orbit_eV_per_atom": -0.058, "band_gap_with_spin_orbit_eV": 0.0, "states_at_fermi_level_with_spin_orbit_per_eV_per_atom": 1.25, "dimensions_of_bonding": 3, "is_polar": false, "nearest_neighbours_Å": {"Ta–Ta": 2.63, "Ta–Sb": 2.95, "Ta–In": 2.96}, "neighbours": {"Ta": "10 Ta (1 at 2.63, 1 at 2.66 and 8 at 3.24 Å), 2 Sb at 2.95 Å and 2 In at 2.96 Å", "In": "12 Ta at 2.96 Å [icosahedron]", "Sb": "12 Ta at 2.95 Å [icosahedron]"}, "lowest_mixture_of_other_formulas": [{"formula": "Ta7Sb", "space_group": "F4_132", "share_of_atoms": 0.857, "formation_energy_eV_per_atom": -0.125, "structure_is_from": "our own calculations"}, {"formula": "In", "share_of_atoms": 0.107}, {"formula": "InSb", "space_group": "F-43m", "share_of_atoms": 0.036, "formation_energy_eV_per_atom": -0.249, "structure_is_from": "the Materials Project"}], "energy_above_that_mixture_meV_per_atom": 66}, "structure": {"cell": {"a": 5.288}, "sites": [["Ta", "6f", 0.2516, 0, 0.5], ["In", "1a", 0, 0, 0], ["Sb", "1b", 0.5, 0.5, 0.5]], "relaxed_in": "r²SCAN", "before_relaxation": {"source": "a guess, made by putting other elements into a structure that a learned potential had relaxed, and scaling its cell", "space_group": "Pm-3", "cell": {"a": 5.322}, "sites": [["Ta", "6f", 0.2531, 0, 0.5], ["In", "1a", 0, 0, 0], ["Sb", "1b", 0.5, 0.5, 0.5]]}}, "notes_on_the_results": {"notes": ["No lower state came from starting with parallel or opposed spins."]}, "run_times": {"relaxation_and_ground_state": ["The learned potential PET-MAD, first guess at the structure, which DFT may not use (8 atoms): 12 s on 4 vCPUs (AMD EPYC).", "r²SCAN single point, 9 runs (8 atoms): from 7 s (250 k-points, light settings) to 19 s (250 k-points, spin-polarised, light settings) on 4 vCPUs (AMD EPYC), summing to 96 s.", "r²SCAN single point, 3 runs (16 atoms, spin-polarised, light settings): from 5 s (5×5×5 k-mesh) to 11 s (128 k-points) on 16 vCPUs (AMD EPYC), summing to 23 s.", "r²SCAN relaxation (8 atoms, 250 k-points, 5 steps): 10 s on 4 vCPUs (AMD EPYC).", "r²SCAN single point with band energies (8 atoms, 432 k-points, bands at 98 k-points): 14 s on 4 vCPUs (AMD EPYC).", "r²SCAN single point with density of states (8 atoms, 128 k-points, 1,024-point k-mesh for the density of states): 10 s on 4 vCPUs (AMD EPYC).", "r²SCAN+SOC single point with density of states (8 atoms, 128 k-points, 1,024-point k-mesh for the density of states): 11 s on 16 vCPUs (AMD EPYC).", "Together these used 19 vCPU-minutes."]}}